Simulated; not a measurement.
{"formula": "BiInRuO6", "space_group": "P-31c", "property": "magnetocrystalline anisotropy and orbital moments", "method": {"name": "r²SCAN with spin–orbit coupling, by second variation with a local stand-in for r²SCAN's exchange–correlation kernel in the spins' response", "program": "dft", "known_error": "On 20 ferromagnetic metals in our tests, given their measured structures and orders, it had the measured easy direction for 15 and the anisotropy constant within a factor of two for 10, but another order can reverse its sign."}, "notes": ["These values belong to the calculated collinear order, which may well not be the real one, and another order would have others.", "The finest k-mesh has 1,568 points, with 132 empty bands and a smearing of 0.1 eV.", "The remaining notes are on the crystal's structure and ground state.", "Without a U, r²SCAN can turn an insulating oxide or halide with moments into a metal.", "The magnetic orders were compared without spin–orbit coupling, which is strong on Ru, and can change which is lowest.", "r²SCAN can give a metal moments that are too large, or that the real one lacks, and can choose the wrong order."], "values": {"anisotropy_constant_MJ_per_m3": null}, "structure": {"cell": {"a": 5.369, "c": 9.269}, "sites": [["Bi", "2b", 0, 0, 0], ["In", "2c", "1/3", "2/3", 0.25], ["Ru", "2d", "2/3", "1/3", 0.25], ["O", "12i", 0.0288, 0.3728, 0.6326]], "relaxed_in": "r²SCAN", "starting_structure": "a calculated one from the Alexandria database"}, "ground_state": {"method": "r²SCAN", "program": "dft", "energy_above_hull_meV_per_atom": 81, "magnetic_order": "ferromagnetic"}, "notes_on_the_results": {"notes": ["None of the figures below is given as a value, since it is an oxide or a halide that comes out as a metal, which is often false and then spoils the anisotropy.", "Spin–orbit coupling is added to the collinear state by second variation. In r²SCAN the spin moments within atomic spheres are Bi −0.04, Ru 1.32, O 0.05 μB. The net spin moment gives μ₀M = 0.21 T.", "The spins come out lying in the plane at right angles to c. Along c they cost 0.43 meV per magnetic atom more, so K = −0.59 MJ/m³, to within about 0.11 from the k-points and their smearing.", "Orbital moments within atomic spheres, in second variation, with the spins along c and then along [1 −1 0], and positive where parallel to the atom's spin: Bi 0.002 and 0.002; Ru −0.021 and −0.039 μB."]}, "run_times": {"this_property": ["r²SCAN single point with force-theorem magnetic anisotropy, 2 runs (18 atoms, 196 k-points, spin-polarised): 38 s and 86 s (1,568-point k-mesh for the non-self-consistent bands) on 16 vCPUs (AMD EPYC).", "pymatgen, Ewald sums of magnetic dipoles: 1 s on 4 vCPUs (AMD EPYC).", "Together these used 33 vCPU-minutes."]}}